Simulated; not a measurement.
{"formula": "Ba2Ge2Te5", "space_group": "Pna2_1", "property": "orbital make-up of the electronic states", "method": {"name": "r²SCAN+rVV10, with Löwdin's projections of the states", "program": "our DFT code", "known_error": "In our tests on 61 crystals, our DFT code and VASP agreed within 0.05 eV on a centre and 1 point on a share nine times in ten, but another choice of orbitals often changes a share by 10 to 60% of itself, and typically moves a centre by 0.1 eV, or by 0.3 for an early metal's d and 0.7 for a metal's p."}, "notes": ["Our DFT code projects the states on free atoms' orbitals, made orthogonal by Löwdin's method, and our own script averages over energy, so counts and shares are approximate.", "A shell's centre is the mean energy of the middle 80% of its filled states, over all its element's atoms, and its marks are the means around their 10% and 90% points. Its count includes its share of the bonds, so a formally empty shell has one too.", "Energies are from the valence-band top, and states are counted down to −17 eV. A shell may have gaps between its marks, so its centre is a mean and needn't be a level. Weight in a distant band can pull a mark far out, and the centre too.", "The shares of the highest filled and the lowest empty state are means over any states that are degenerate with them. Those within 0.3 eV can differ, since a flatter band nearby can outweigh that state.", "The rest of the states lies in shells that aren't named, such as most elements' outer s, or in no orbital, as between the atoms. Most metals' empty p shells aren't projected on, so their neighbours' counts and shares take in part of that weight.", "The empty d shell of Ba is projected on for the shares, and not for the counts.", "The d shell of Ba is wide enough to take in part of the neighbours' states, so its weight in the filled states can be too high.", "These states are calculated without spin–orbit coupling, which would split Ba 5p and Te 5p.", "The remaining notes are on the crystal's structure and ground state.", "Without spin–orbit coupling, a narrow gap in r²SCAN+rVV10 of a compound of Sb, Te, Hg or Tl can be too wide as well as too narrow."], "values": {"filled_shells": {"Ba 5p": {"electrons_per_atom": 6.0, "centre_eV": -13.12, "lower_mark_eV": -13.3, "upper_mark_eV": -12.6}, "Ge 4s": {"electrons_per_atom": 1.4, "centre_eV": -9.01, "lower_mark_eV": -12.3, "upper_mark_eV": -4.9}, "Ge 4p": {"electrons_per_atom": 2.5, "centre_eV": null, "lower_mark_eV": null, "upper_mark_eV": -1.4}, "Te 5s": {"electrons_per_atom": 1.8, "centre_eV": -10.43, "lower_mark_eV": -12.2, "upper_mark_eV": -6.7}, "Te 5p": {"electrons_per_atom": 4.7, "centre_eV": -1.87, "lower_mark_eV": -4.4, "upper_mark_eV": -0.5}}, "shares_within_0.3_eV_of_the_valence_band_top_percent": {"Te 5p": 87, "Ba 5d": 5, "Ge 4p": 3, "Ge 4s": 1, "Te 5s": 1, "the rest": 2}, "shares_within_0.3_eV_of_the_conduction_band_bottom_percent": {"Te 5p": 54, "Ge 4s": 25, "Ge 4p": 7, "Ba 5d": 7, "Te 5s": 3, "the rest": 4}, "shares_of_the_highest_filled_state_percent": {"Te 5p": 89, "Ba 5d": 4, "Ge 4p": 3, "Te 5s": 1, "the rest": 2}, "shares_of_the_lowest_empty_state_percent": {"Te 5p": 52, "Ge 4s": 27, "Ba 5d": 9, "Ge 4p": 6, "Te 5s": 3, "the rest": 4}}, "structure": {"cell": {"a": 13.426, "b": 9.211, "c": 9.993}, "sites": [["Ba", "4a", 0.1658, 0.1044, 0], ["Ba", "4a", 0.181, 0.0613, 0.4829], ["Ge", "4a", 0.0223, 0.3213, 0.6901], ["Ge", "4a", 0.0634, 0.5246, 0.3563], ["Te", "4a", 0.0044, 0.9545, 0.2382], ["Te", "4a", 0.0551, 0.6774, 0.9483], ["Te", "4a", 0.0811, 0.7013, 0.5549], ["Te", "4a", 0.2116, 0.3766, 0.2624], ["Te", "4a", 0.2151, 0.3441, 0.7178]], "relaxed_in": "r²SCAN+rVV10", "starting_structure": "a calculated one from the Materials Project"}, "ground_state": {"method": "r²SCAN+rVV10", "program": "our DFT code", "energy_above_hull_meV_per_atom": 0, "magnetic_order": "none"}, "notes_on_the_results": {"notes": ["Part of Ge 4p lies far down, among the s bands, which pull its lower mark down to −10.7 eV, and can pull its centre too, which comes out at −4.34 eV, so neither is given as a value.", "The highest energy at which Ba 5p holds most of the states is −12.95 eV, and the next band begins 0.30 eV above that."]}, "run_times": {"this_property": ["Our DFT code, r²SCAN+rVV10 single point with density of states, 2 runs (36 atoms, 3×3×3 k-mesh, 180-point k-mesh for the density of states): 9.4 to 10 min each on 16 vCPUs (AMD EPYC).", "Of these, the runs added for the analysis of the shells (methods run: r²SCAN+rVV10) used 2.5 vCPU-hours.", "Of these, the runs added for the analysis of the band edges (methods run: r²SCAN+rVV10) used 2.8 vCPU-hours.", "A calculation may also rest on runs that weren't added for it."]}}